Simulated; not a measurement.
{"formula": "NaV3(PO4)3", "space_group": "Ima2", "property": "electric field gradients and quadrupole couplings", "method": {"name": "r²SCAN+U (U = 1 eV on V)", "program": "dft", "known_error": "In our tests on 74 crystals, none a known magnet or with a U, 83 quadrupole couplings lay typically 10% from the measured ones, but small ones can be far off, and in four salts with nearly degenerate d orbitals Fe's Mössbauer splittings were mostly 1.6 to 3 times too large."}, "notes": ["The gradients are for atoms at rest. Vzz is the tensor's principal value of largest size. A coupling is the size of eQVzz/h, for the isotope's tabulated quadrupole moment Q (Stone, IAEA, INDC(NDS)-0833, 2021). A site's number counts its element's sites in the structure's order.", "The gradients are those of the magnetic state, whose order, uneven filling of the orbitals or slight distortion can give a site a gradient or an asymmetry that the structure's symmetry forbids. Where it makes a site's atoms differ, the largest is given. An NQR line leaves out the hyperfine field of that order, which would split it.", "The remaining notes are on the crystal's structure and ground state.", "In our tests on oxides, the gap in r²SCAN with a U missed measured ones by 0.5 eV on average, and was about as often too wide as too narrow.", "r²SCAN+U can choose the wrong magnetic order, or give one to a crystal that really has none.", "With a U, an order of the d orbitals can distort a crystal far more than it really does."], "caution": "Some of these results are doubtful; see the notes after them.", "values": {"sites": {"Na": {"Vzz_1e21_V_per_m2": -0.52, "asymmetry": 0.59, "Vzz_axis": "at 19° to its shortest bond (to O)", "isotope": "23Na", "quadrupole_coupling_size_MHz": 1.3, "highest_NQR_line_MHz": 0.684}, "V1": {"Vzz_1e21_V_per_m2": 5.01, "asymmetry": 0.96, "isotope": "51V", "quadrupole_coupling_size_MHz": 6.29, "highest_NQR_line_MHz": 1.21}, "V2": {"Vzz_1e21_V_per_m2": -4.25, "asymmetry": 0.61, "isotope": "51V", "quadrupole_coupling_size_MHz": 5.34, "highest_NQR_line_MHz": 1.1}, "P1": {"Vzz_1e21_V_per_m2": -2.54, "asymmetry": 0.38}, "P2": {"Vzz_1e21_V_per_m2": -3.93, "asymmetry": 0.84}, "O1": {"Vzz_1e21_V_per_m2": 8.51, "asymmetry": 0.44, "isotope": "17O", "quadrupole_coupling_size_MHz": 5.27, "highest_NQR_line_MHz": 1.53}, "O2": {"Vzz_1e21_V_per_m2": 8.6, "asymmetry": 0.46, "isotope": "17O", "quadrupole_coupling_size_MHz": 5.32, "highest_NQR_line_MHz": 1.54}, "O3": {"Vzz_1e21_V_per_m2": 8.69, "asymmetry": 0.63, "isotope": "17O", "quadrupole_coupling_size_MHz": 5.38, "highest_NQR_line_MHz": 1.51}, "O4": {"Vzz_1e21_V_per_m2": 8.04, "asymmetry": 0.52, "isotope": "17O", "quadrupole_coupling_size_MHz": 4.98, "highest_NQR_line_MHz": 1.43}, "O5": {"Vzz_1e21_V_per_m2": 9.32, "asymmetry": 0.43, "isotope": "17O", "quadrupole_coupling_size_MHz": 5.77, "highest_NQR_line_MHz": 1.67}, "O6": {"Vzz_1e21_V_per_m2": 9.12, "asymmetry": 0.29, "isotope": "17O", "quadrupole_coupling_size_MHz": 5.64, "highest_NQR_line_MHz": 1.67}, "O7": {"Vzz_1e21_V_per_m2": 8.98, "asymmetry": 0.45, "isotope": "17O", "quadrupole_coupling_size_MHz": 5.56, "highest_NQR_line_MHz": 1.61}}}, "structure": {"cell": {"a": 13.248, "b": 6.438, "c": 10.543}, "sites": [["Na", "4b", 0.25, 0.1025, 0], ["V", "4a", 0, 0, 0.4838], ["V", "8c", 0.1336, 0.7455, 0.7314], ["P", "4b", 0.25, 0.5814, 0.9818], ["P", "8c", 0.0726, 0.2473, 0.7342], ["O", "4b", 0.25, 0.7227, 0.8604], ["O", "4b", 0.25, 0.736, 0.0957], ["O", "8c", 0.0048, 0.7097, 0.8443], ["O", "8c", 0.0081, 0.707, 0.1251], ["O", "8c", 0.1353, 0.0586, 0.7644], ["O", "8c", 0.135, 0.0649, 0.1973], ["O", "8c", 0.1553, 0.0512, 0.4834]], "relaxed_in": "r²SCAN+U (U = 1 eV on V)", "starting_structure": "a measured one from the Crystallography Open Database"}, "ground_state": {"method": "r²SCAN+U", "program": "dft", "energy_above_hull_meV_per_atom": 0, "magnetic_order": "antiferromagnetic"}, "notes_on_the_results": {"notes": ["Where the asymmetry is near 1, Vzz's sign and axis say little.", "The remaining notes are on the crystal's structure and ground state.", "The crystal's relaxation began in space group Imma with 38 atoms in the primitive cell, and didn't keep that symmetry.", "Against the structure on which the magnetic orders were first compared, the lowest one's relaxation shifts atoms by up to 0.18 Å.", "The electrons with a U may settle in several states, and this is the lowest that a search found in this cell."]}, "run_times": {"this_property": ["r²SCAN+U single point with electric field gradients, 2 runs (38 atoms, spin-polarised): 3.8 min (144 k-points) and 4.4 min (256 k-points) on 16 vCPUs (AMD EPYC)."]}}